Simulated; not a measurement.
{"material": "amorphous SiO₂/largely crystalline HfO₂ with an oxide layer of Mg", "family": "dipole layers between amorphous silica and largely crystalline hafnia", "design": {"dopant": "Mg", "codopant": null, "share": 50}, "added_cations_1e14_per_cm2": {"Mg": 7.26}, "method": "Learned potentials made this structure. NEP89 quenched the two films, and PET-MAD relaxed them, and then, with every mass set to 25 u, melted the middle of the stack at 5000 K, held it at 3200 K for 4.5 ps, cooled it to 1400 K in 9 ps and then to 100 K, and relaxed it. r²SCAN at 500 eV (PAW, Γ point, dipole correction) then relaxed it for up to 12 steps, towards 0.12 eV/Å. Atoms tagged 0 stayed where the potentials put them, and those tagged 2 moved as one body. A threshold shift is the vacuum step of a blank, which is the same stack with a layer of HfO₂, less this stack's.", "check_against_measurements": "This method missed its check: for six elements, differences between mean shifts were 0.32 V off, where 0.25 was allowed and predicting no change gives 0.44. That supports a large change's direction, and not its size. The other quantities are unchecked.", "limits": "There is no silicon channel, gate metal or fixed charge, and the layer was put at the interface by hand. The potentials have no explicit long-range electrostatics. PET-MAD's energies favour large dipoles more than r²SCAN's do, so it probably exaggerates differences between layers. The slab's free faces can set its gap.", "note": "This is one small glass. Its step scatters by about 0.8 V from glass to glass, so only the mean of many is a prediction. A state's shares are as the DFT code divides it among the atoms, and another division would give other shares.", "caution": "Some of these results are doubtful; see the notes after them.", "zero_of_the_shifts": "The blank only adds HfO₂ to HfO₂, which should shift nothing, yet its vacuum step lies 0.26 ± 0.05 V from that of the stack with no layer, for an unknown cause. So the zero of these shifts is unsure by about that much, and those from the blank were mostly more negative than the measured ones.", "threshold_shift_of_all_cells_V": {"mean": -0.404, "standard_error": 0.085, "cells": 128, "mean_from_the_stack_with_no_layer": -0.139}, "r2SCAN": {"vacuum_step_hafnia_less_silica_eV": -1.108, "slab_gap_eV": 4.228, "highest_filled_state_shares": {"Si": 0.03, "O": 0.95, "Hf": 0.01, "Mg": 0.01}, "lowest_empty_state_shares": {"Si": 0.0, "O": 0.4, "Hf": 0.6, "Mg": 0.0}, "threshold_shift_V": -0.497, "largest_force_left_eV_per_angstrom": 0.112, "dopants": {"Mg": {"effective_coordination_number": 4.16, "oxygen_bond_angstrom": 2.03, "share_of_its_oxygens_on_Si": 0.64, "share_of_its_oxygens_on_Hf": 0.52}}, "Si_O_Si_bridges": 40, "oxygens_on_one_Si": 16, "O_O_bonds": 0}, "structure_from_the_learned_potentials": {"cell_angstrom": [10.5, 10.5, 28.0], "elements": "Si Si O O Si O O Si O Si Si Si O O O O Si Si O O O O Si O O O O O Si O Si O O O O O Si O Si O Si O O O O O O O O O Si O Si Si Si Si O Si O O O O O Si Si O O O O O O Si O Hf O Hf O O O O O O O O O Hf O Hf Hf O O O O O O Hf Hf O Hf Hf O O O O O O Hf Hf O Hf Hf Hf O O Hf O Hf O O Hf O Hf O O Hf Hf O Hf O O O O O O Hf O O O O Hf O Hf O O Mg O Mg Mg Mg O Mg O O Mg O O Mg Mg O O", "tags": "0110000100011010001011010101101001010110101110000001011100011110110101012221211111212112122112121111211222211121222122222222121122211122112211111111111111111111", "positions_angstrom": [[4.136, 7.156, 6.258], [7.411, 3.635, 14.17], [3.135, 0.942, 11.723], [8.192, 3.64, 8.576], [0.783, 10.255, 5.91], [3.46, 0.611, 8.942], [5.888, 6.121, 8.477], [3.521, 8.184, 11.427], [10.328, 5.417, 7.855], [1.398, 2.364, 6.404], [1.23, 7.497, 5.829], [1.074, 9.363, 14.68], [6.866, 4.971, 13.383], [1.045, 3.868, 5.98], [2.599, 2.923, 10.124], [9.166, 0.664, 8.775], [3.33, 0.616, 7.335], [4.938, 7.411, 8.873], [4.532, 8.807, 12.564], [4.761, 0.127, 6.795], [1.533, 8.875, 18.17], [4.94, 7.798, 14.888], [5.347, 4.935, 7.454], [2.691, 9.226, 10.559], [4.253, 4.158, 8.364], [7.056, 3.472, 15.68], [7.31, 9.97, 7.011], [1.386, 6.313, 9.74], [8.779, 6.656, 10.987], [4.71, 5.647, 6.139], [8.711, 3.52, 10.056], [0.608, 2.029, 7.784], [0.932, 1.259, 5.274], [1.036, 0.591, 10.034], [3.703, 7.352, 7.817], [3.559, 5.125, 10.808], [5.804, 9.42, 7.079], [5.253, 3.276, 10.688], [9.077, 10.14, 13.403], [8.168, 1.87, 6.63], [0.022, 1.494, 9.19], [9.794, 10.191, 6.506], [9.504, 9.201, 17.309], [6.747, 2.358, 13.246], [2.506, 7.082, 12.024], [0.265, 6.257, 5.386], [1.03, 7.616, 7.458], [5.348, 8.243, 6.011], [2.071, 10.156, 6.928], [5.714, 8.797, 8.583], [7.937, 3.423, 7.003], [10.16, 2.791, 10.108], [8.584, 0.428, 7.253], [2.622, 0.328, 10.308], [3.97, 3.759, 9.904], [2.098, 5.801, 11.096], [6.418, 3.913, 6.826], [10.377, 4.962, 6.293], [2.784, 7.264, 5.401], [4.597, 7.486, 10.434], [9.45, 6.594, 12.483], [7.725, 2.584, 10.872], [6.201, 0.417, 11.725], [0.256, 6.779, 8.624], [7.365, 1.486, 11.959], [8.841, 4.96, 10.786], [2.973, 2.084, 6.705], [9.533, 7.264, 9.615], [0.846, 8.879, 5.059], [1.279, 4.705, 11.979], [8.918, 4.305, 6.048], [4.226, 9.063, 14.229], [3.508, 0.397, 22.877], [10.128, 7.394, 21.414], [5.994, 2.145, 21.114], [8.44, 5.719, 18.839], [5.992, 5.644, 21.121], [7.51, 3.914, 18.478], [0.829, 2.102, 13.299], [6.881, 9.418, 16.989], [4.777, 3.924, 19.298], [4.644, 0.331, 19.346], [0.743, 9.143, 21.121], [2.431, 3.672, 18.38], [0.74, 5.646, 21.127], [5.878, 7.536, 16.686], [8.912, 0.448, 14.819], [2.215, 2.146, 22.506], [3.444, 9.281, 18.772], [8.756, 3.894, 22.882], [8.717, 2.15, 20.918], [9.821, 7.344, 19.265], [2.326, 0.766, 18.319], [3.47, 2.152, 20.922], [9.915, 0.396, 19.316], [10.128, 3.895, 21.41], [3.781, 2.136, 18.743], [9.714, 5.67, 17.256], [2.277, 2.8, 12.164], [0.563, 0.19, 17.68], [5.993, 9.144, 21.118], [0.11, 9.582, 13.37], [9.992, 3.917, 19.274], [3.468, 9.143, 20.925], [3.506, 3.894, 22.88], [8.714, 5.644, 20.925], [2.214, 5.644, 22.51], [0.327, 7.428, 17.422], [10.017, 2.044, 17.256], [8.092, 9.297, 18.746], [2.214, 9.143, 22.509], [10.327, 2.129, 14.949], [8.757, 0.397, 22.872], [8.755, 7.395, 22.884], [7.463, 9.143, 22.506], [7.236, 7.317, 18.532], [10.131, 0.395, 21.405], [6.315, 3.893, 22.931], [3.465, 5.644, 20.924], [7.465, 2.146, 22.502], [3.505, 7.394, 22.878], [4.881, 0.395, 21.407], [6.318, 0.397, 22.931], [1.065, 3.893, 22.937], [0.69, 4.184, 17.565], [7.463, 5.643, 22.508], [4.944, 2.074, 17.182], [8.609, 2.224, 18.821], [1.068, 0.396, 22.932], [1.065, 7.397, 22.941], [6.315, 7.395, 22.934], [0.948, 0.257, 15.609], [7.421, 0.676, 18.786], [0.848, 3.635, 15.707], [4.877, 3.894, 21.406], [8.717, 9.141, 20.923], [4.381, 9.092, 17.091], [5.016, 5.676, 17.229], [0.743, 2.146, 21.118], [4.878, 7.392, 21.408], [4.258, 7.412, 19.249], [3.632, 5.532, 18.687], [1.795, 6.036, 17.781], [8.76, 0.666, 12.193], [6.544, 8.995, 11.871], [7.507, 7.215, 15.592], [5.311, 4.234, 12.348], [9.961, 4.722, 12.648], [5.43, 0.264, 16.545], [3.895, 3.106, 13.171], [8.264, 9.077, 15.658], [7.363, 7.35, 11.244], [9.048, 3.5, 13.92], [4.783, 1.266, 12.967], [2.605, 9.132, 14.253], [0.522, 8.096, 15.52], [5.948, 3.803, 17.196], [7.751, 6.857, 13.654], [4.878, 0.012, 14.555], [7.944, 8.966, 13.48]]}, "structure_after_r2SCAN": {"cell_angstrom": [10.5, 10.5, 28.0], "elements": "Si Si O O Si O O Si O Si Si Si O O O O Si Si O O O O Si O O O O O Si O Si O O O O O Si O Si O Si O O O O O O O O O Si O Si Si Si Si O Si O O O O O Si Si O O O O O O Si O Hf O Hf O O O O O O O O O Hf O Hf Hf O O O O O O Hf Hf O Hf Hf O O O O O O Hf Hf O Hf Hf Hf O O Hf O Hf O O Hf O Hf O O Hf Hf O Hf O O O O O O Hf O O O O Hf O Hf O O Mg O Mg Mg Mg O Mg O O Mg O O Mg Mg O O", "tags": "0110000100011010001011010101101001010110101110000001011100011110110101012221211111212112122112121111211222211121222122222222121122211122112211111111111111111111", "positions_angstrom": [[4.136, 7.156, 6.258], [7.222, 3.677, 13.997], [3.038, 0.946, 11.654], [8.192, 3.64, 8.576], [0.783, 10.255, 5.91], [3.46, 0.611, 8.942], [5.888, 6.121, 8.477], [3.47, 8.19, 11.368], [10.328, 5.417, 7.855], [1.398, 2.364, 6.404], [1.23, 7.497, 5.829], [0.931, 9.492, 14.452], [6.639, 5.008, 13.237], [1.045, 3.868, 5.98], [2.452, 2.984, 10.022], [9.166, 0.664, 8.775], [3.33, 0.616, 7.335], [4.938, 7.411, 8.873], [4.472, 8.903, 12.435], [4.761, 0.127, 6.795], [1.278, 9.008, 17.945], [4.641, 7.862, 14.734], [5.347, 4.935, 7.454], [2.626, 9.183, 10.461], [4.253, 4.158, 8.364], [6.908, 3.522, 15.524], [7.31, 9.97, 7.011], [1.401, 6.307, 9.715], [8.75, 6.714, 10.935], [4.71, 5.647, 6.139], [8.719, 3.587, 10.056], [0.608, 2.029, 7.784], [0.932, 1.259, 5.274], [0.994, 0.572, 10.0], [3.703, 7.352, 7.817], [3.55, 5.097, 10.815], [5.804, 9.42, 7.079], [5.08, 3.13, 10.709], [8.929, 10.234, 13.193], [8.168, 1.87, 6.63], [-0.0, 1.513, 9.183], [9.794, 10.191, 6.506], [9.272, 9.316, 17.01], [6.587, 2.357, 13.137], [2.492, 7.083, 12.006], [0.265, 6.257, 5.386], [1.03, 7.616, 7.458], [5.348, 8.243, 6.011], [2.071, 10.156, 6.928], [5.714, 8.797, 8.583], [7.937, 3.423, 7.003], [10.127, 2.787, 10.124], [8.584, 0.428, 7.253], [2.567, 0.287, 10.258], [3.88, 3.711, 9.865], [2.086, 5.801, 11.081], [6.418, 3.913, 6.826], [10.377, 4.962, 6.293], [2.784, 7.264, 5.401], [4.567, 7.464, 10.42], [9.342, 6.677, 12.464], [7.629, 2.787, 10.868], [6.088, 0.487, 11.51], [0.256, 6.779, 8.624], [7.221, 1.574, 11.802], [8.906, 5.042, 10.723], [2.973, 2.084, 6.705], [9.552, 7.323, 9.595], [0.846, 8.879, 5.059], [1.233, 4.743, 11.96], [8.918, 4.305, 6.048], [4.075, 9.193, 14.07], [3.228, 0.556, 22.598], [9.848, 7.554, 21.135], [5.714, 2.305, 20.835], [8.2, 5.87, 18.567], [5.711, 5.804, 20.842], [7.255, 4.075, 18.251], [0.638, 2.133, 13.136], [6.647, 9.543, 16.767], [4.509, 4.071, 19.03], [4.402, 0.492, 19.067], [0.462, 9.302, 20.842], [2.18, 3.815, 18.075], [0.46, 5.805, 20.848], [5.614, 7.672, 16.501], [8.723, 0.548, 14.599], [1.935, 2.305, 22.227], [3.186, 9.447, 18.511], [8.476, 4.053, 22.603], [8.437, 2.31, 20.639], [9.572, 7.503, 18.995], [2.069, 0.896, 18.086], [3.19, 2.312, 20.643], [9.63, 0.524, 19.036], [9.847, 4.054, 21.132], [3.515, 2.292, 18.47], [9.467, 5.827, 16.975], [2.133, 2.79, 12.07], [0.325, 0.3, 17.436], [5.712, 9.303, 20.839], [-0.044, 9.68, 13.151], [9.742, 4.081, 18.994], [3.188, 9.302, 20.646], [3.226, 4.054, 22.601], [8.434, 5.803, 20.646], [1.934, 5.803, 22.231], [0.106, 7.56, 17.156], [9.825, 2.193, 17.0], [7.878, 9.449, 18.476], [1.933, 9.303, 22.23], [10.113, 2.228, 14.765], [8.476, 0.557, 22.593], [8.475, 7.554, 22.605], [7.183, 9.303, 22.227], [6.996, 7.465, 18.303], [9.851, 0.555, 21.126], [6.035, 4.053, 22.652], [3.185, 5.803, 20.645], [7.184, 2.305, 22.223], [3.225, 7.553, 22.6], [4.6, 0.555, 21.128], [6.037, 0.556, 22.653], [0.785, 4.053, 22.659], [0.441, 4.334, 17.277], [7.182, 5.803, 22.23], [4.669, 2.238, 16.916], [8.356, 2.384, 18.535], [0.788, 0.555, 22.653], [0.785, 7.556, 22.662], [6.034, 7.555, 22.655], [0.761, 0.367, 15.392], [7.176, 0.848, 18.451], [0.57, 3.85, 15.396], [4.597, 4.054, 21.127], [8.437, 9.3, 20.644], [4.14, 9.261, 16.848], [4.781, 5.798, 16.984], [0.463, 2.306, 20.839], [4.597, 7.552, 21.129], [4.013, 7.564, 18.962], [3.377, 5.678, 18.413], [1.556, 6.169, 17.507], [8.624, 0.745, 11.975], [6.459, 9.071, 11.669], [7.229, 7.337, 15.378], [5.046, 4.323, 12.252], [9.953, 4.856, 12.703], [5.238, 0.431, 16.381], [3.702, 3.138, 13.12], [7.975, 9.208, 15.396], [7.305, 7.377, 11.122], [8.85, 3.569, 13.724], [4.696, 1.362, 12.801], [2.461, 9.341, 13.992], [0.443, 8.197, 15.282], [5.705, 3.943, 16.958], [7.545, 6.901, 13.479], [4.78, 0.108, 14.394], [7.796, 9.057, 13.276]]}, "notes_on_the_results": {"known_limit": "The melt's height was fixed by an assumed volume for each oxide, mostly near its crystal's, so the added thickness largely repeats that input, and says little about which volumes suit a glass. Also, the blank's own HfO₂ opens about two Si–O–Si bridges a cell, and leaves about four more oxygens on one Si, so a gain in bridges against the blank needn't mean that a layer makes any. "}, "run_times": ["melt and quench of 2 cells with the learned potential PET-MAD, 64 runs (160 atoms): 1,959 to 4,689 s each on 4 vCPUs (AMD EPYC, Intel Xeon).", "r²SCAN relaxation, 128 runs (160 atoms): 95 to 532 s each on 16 vCPUs (AMD EPYC, Intel Xeon).", "HSE06 single point, 4 runs (160 atoms): 400 to 609 s each on 16 vCPUs (AMD EPYC, Intel Xeon)."]}